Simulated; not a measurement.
{"formula": "SrCaPdZn", "space_group": "R3m", "property": "electric field gradients and quadrupole couplings", "method": {"name": "r²SCAN+rVV10", "program": "our DFT code", "known_error": "In our tests on 74 crystals, 83 quadrupole couplings of various elements lay typically 10% from the measured ones, and within 25% four times in five, though small ones can be far off."}, "notes": ["The gradients are for atoms at rest. Vzz is the tensor's principal value of largest size. A coupling is the size of eQVzz/h, for the isotope's tabulated quadrupole moment Q (Stone, IAEA, INDC(NDS)-0833, 2021).", "The gradient at Pd is what is left of large parts that cancel. In our repeats of gradients over 0.3 × 10²¹ V/m² that passed our other checks, our DFT code's and VASP's sizes differed by over a quarter at 3 of 36 sites of Pd and 12 of 55 of Pt."], "caution": "Some of these results are doubtful; see the notes after them.", "structure": {"cell": {"a": 4.348, "c": 22.317}, "sites": [["Sr", "3a", 0, 0, 0], ["Ca", "3a", 0, 0, 0.1748], ["Pd", "3a", 0, 0, 0.4265], ["Zn", "3a", 0, 0, 0.7606]], "relaxed_in": "r²SCAN+rVV10", "starting_structure": "a calculated one from the Alexandria database"}, "values": {"sites": {"Sr": {"Vzz_1e21_V_per_m2": -1.22, "asymmetry": 0.0, "isotope": "87Sr", "quadrupole_coupling_size_MHz": 8.99, "highest_NQR_line_MHz": 1.5}, "Ca": {"Vzz_1e21_V_per_m2": 0.23, "asymmetry": 0.0, "isotope": "43Ca", "quadrupole_coupling_size_MHz": 0.227, "highest_NQR_line_MHz": 0.049}, "Pd": {"Vzz_1e21_V_per_m2": 5.25, "asymmetry": 0.0, "isotope": "105Pd", "quadrupole_coupling_size_MHz": 83.8, "highest_NQR_line_MHz": 25.1}, "Zn": {"Vzz_1e21_V_per_m2": 7.5, "asymmetry": 0.0, "Vzz_axis": "along c", "isotope": "67Zn", "quadrupole_coupling_size_MHz": 22.1, "highest_NQR_line_MHz": 6.64}}}, "ground_state": {"method": "r²SCAN+rVV10", "program": "our DFT code", "energy_above_hull_meV_per_atom": 32, "magnetic_order": "none"}, "notes_on_the_results": {"notes": ["At Sr, Ca and Pd, a coarser mesh of k-points may change the gradient by up to a quarter, or by 0.04 × 10²¹ V/m² where it is small."]}, "run_times": {"this_property": ["Our DFT code, r²SCAN+rVV10 single point with electric field gradients, 2 runs (4 atoms): 14 s (4,000 k-points) and 26 s (8,788 k-points) on 16 vCPUs (AMD EPYC)."]}}